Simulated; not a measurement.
{"fragment": "Rh(MeCp)(chd)", "formula": "RhC12H15", "covered_by": "(MeCp)*, 3 in the cell, or 1.7 a nm²", "abbreviations": {"MeCp": "methylcyclopentadienyl, C6H7", "chd": "1,3-cyclohexadiene, C6H8"}, "face": "Rh(211)", "about": "Part of a network of reactions for the thermal atomic layer deposition of Rh on itself. The slab was cut from the crystal at rev-vdW-DF2's lattice (a = 3.811 Å), and is 8.4 Å thick, with its lowest 50% of atoms held. It has (111) terraces three atoms wide, between (100) steps. In rev-vdW-DF2's tests of this slab with Cl, CO and an adatom, a finer k-mesh than the energies' moved an energy of adsorption by up to 0.02 eV (1.3%), a wider cell (where the site was the same) by 0.006 eV (0.4%), and more held layers by 0.03 eV (1.7%), where the percentages are of those energies' mean size. The clean slab has no moment in rev-vdW-DF2, but r²SCAN+rVV10 has a magnetic state that is 2 meV an atom lower, which isn't used.", "method": "Plane-wave PAW DFT in our DFT code. rev-vdW-DF2 made the structures and vibrations, from starts that learned potentials proposed, and r²SCAN+rVV10, optB88-vdW and RPBE are single points on those structures. optB88-vdW is close kin to rev-vdW-DF2, so their agreement shows little. RPBE has no dispersion, so it binds large fragments too weakly, to the slab and to each other. A star marks what is adsorbed. Energies are electronic, with no zero-point energy unless they say so. PET-MAD ran with D3 dispersion. The slab is Rh120, with its lowest 60 atoms held, in a cell of 1.78 nm² by 27.5 Å, with a dipole correction. Its k-mesh is 2×2 shifted for structures and 2×2 shifted for energies, which are extrapolated from a Gaussian smearing of 0.2 eV. Each energy had a search for lower electronic states. rev-vdW-DF2's also tested for a magnet, and the other methods have spin only where it found one. In a bond or a structure the slab's atoms are marked (s) and the layer's (l), and z is from the slab's highest atom under the layer alone. Atoms count as bonded within 1.22 times the sum of their covalent radii plus 0.1 Å, and hollows of different stacking aren't told apart. Wavenumbers are with the slab held still, so by the reduced mass the stretch of a bond to one of its atoms is too low, by up to about half where that atom is much the lighter. The layer is held still too, so the stretch of a heavy atom's bond to one of its light atoms can be several times too low. The layer's copies are spectators, and whatever the equation names is added to them. Every structure has that same count, which stay whole on the slab but are arranged anew, and its energy is taken against the layer alone, as its own search arranged it, which needn't be the lowest way. What is added can squeeze the spectators into the rest of a small cell, which can cost more than on a wide face at this coverage. Only a metal atom that is added, bare or in a complex, may bond to spectators, and not if one of its ligands is their like. Any other bond to one counts as another species, and so as another step. Whether such a layer would form, or last at a process's temperature, isn't tested here.", "the_layer_alone_in_rev-vdW-DF2": {"copies_by_their_bonds": {"C to 1 Rh (×5)": 3}}, "known_errors": ["Against 9 binding energies of H, O and small molecules on Ru, Rh and Ir, derived from measurements, the mean absolute error was 0.33 eV (29% of the mean size) in rev-vdW-DF2, 0.49 (43%) in r²SCAN+rVV10, 0.33 (29%) in optB88-vdW and 0.29 (25%) in RPBE. In rev-vdW-DF2, all of them were too strong. RPBE's error is mostly that of NH₃ and two alkanes, which it binds too weakly or not at all. In rev-vdW-DF2, 7 differences between them of over 0.2 eV (0.61 on average) were 25% off, and 100% had the right sign. So rev-vdW-DF2 missed our pass mark (0.2 eV and 25%, with differences under 50% off and 85% right in sign). Trends between faces are barely tested. No measured case had a halogen, a precursor or a large ligand, or was on Mo or a compound.", "In all 26 whole reactions that were checked against tabulated enthalpies (of metal halides, carbonyls and RuO₄), all four methods put the way from the gaseous precursor to the film too far uphill, by a mean 1.6 to 1.9 eV a molecule (47% to 57% of the mean size). Their spread doesn't show this error, and how it's shared among the steps is unknown.", "That check is of clean faces. Among spectators only two values were checked, water's binding among O on Ru and CO's barrier to burning among O on Rh (with 0.44 of a layer, against the measured 0.5), and the mean absolute error was 0.18 eV (20% of the mean size) in rev-vdW-DF2, 0.33 (37%) in r²SCAN+rVV10, 0.18 (21%) in optB88-vdW and 0.27 (30%) in RPBE. These are too few for a pass.", "A lower arrangement may exist. A fragment that is no step's reactant has seldom had such a start.", "Of 161 random states and tops on covered faces, a search twice as long from another seed found one lower by over 0.1 eV for 29 (18%), by 1.12 eV at most, and only a higher one for 25. It found one for 1 of the 2 that had none.", "In 14 random cases with no spin in the narrower cells, VASP's r²SCAN+rVV10 gave the saddles' heights over their two ends within 0.008 eV of this program's on average (1.0% of their mean size), and 0.04 eV at worst."], "search": "The learned potential PET-MAD relaxed 56 starts, and then 32 changes to the lowest. The starts brought the free molecule down onto the layer or into a hole in it, or took its poses from the clean face, so a lower form may lie behind a barrier. One more had DFT's state on the clean face, held while the spectators settled. Another learned potential relaxed the lowest again. DFT relaxed 5 of the proposed structures.", "reaction": "Rh(MeCp)(chd)(g) → Rh(MeCp)(chd)*", "its_energy_eV": {"covered": {"rev-vdW-DF2": -2.61, "r²SCAN+rVV10": -3.05, "optB88-vdW": -2.73, "RPBE": 0.43, "range": "3.48 eV, 158% of their mean size (0.44 eV without RPBE)", "signs": "differ, but only by RPBE's"}, "clean": {"rev-vdW-DF2": -3.31, "r²SCAN+rVV10": -3.96, "optB88-vdW": -3.23, "RPBE": 0.03}}, "rise_from_the_clean_face_eV": {"rev-vdW-DF2": 0.7, "r²SCAN+rVV10": 0.9, "optB88-vdW": 0.51, "RPBE": 0.4, "range": "0.50 eV, 80% of their mean size (0.39 eV without RPBE)", "signs": "agree"}, "entrance": "PET-MAD pressed the molecule through the layer onto the slab and lifted it off in several ways, and DFT relaxed only the highest point of the lowest one or two, with the height of its centre held and springs that keep its bonds from stretching far, which can raise it. A point whose layer then moved by over 0.8 Å is passed over, so the easiest way in may be lower. It lay 5.9 Å from the slab, and at -0.14 eV against the free molecule in rev-vdW-DF2. So no clear barrier over the gas was seen, but the potential may hide one further in.", "in_rev-vdW-DF2": {"bonded": "Rh to 3 Rh; C to 1 Rh (×3)", "bonded_on_the_clean_face": "Rh to 5 Rh; C to 1 Rh (×5)", "bonds_to_the_slab_Å": {"Rh1–Rh(s)": [2.64, 2.74, 2.78], "C6–Rh(s)": [2.27], "C11–Rh(s)": [2.11], "C13–Rh(s)": [2.19]}, "own_bonds_Å": {"C2–C6": 1.5, "Rh1–C7": 2.15, "C6–C7": 1.47, "Rh1–C9": 2.25, "C7–C9": 1.43, "C9–C11": 1.46, "C6–C13": 1.44, "C11–C13": 1.48, "Rh1–C15": 2.14, "Rh1–C17": 2.15, "C15–C17": 1.44, "Rh1–C19": 2.22, "C17–C19": 1.42, "C19–C21": 1.51, "C21–C24": 1.54, "Rh1–C27": 2.23, "C15–C27": 1.42, "C24–C27": 1.51}, "bader_charge_e": 0.02, "bader_charges_e": {"Rh1": 0.33, "C2": 0.02, "C6": -0.06, "C7": -0.09, "C9": -0.1, "C11": -0.09, "C13": -0.11, "C15": -0.1, "C17": -0.11, "C19": -0.08, "C21": 0.06, "C24": 0.06, "C27": -0.08}, "work_function_eV": {"the_layer_alone": 4.05, "with_it": 3.6}, "wavenumbers_cm-1": "52 58 70 86 111 115 126 139 167 179 198 239 247 276 305 314 328 352 402 447 526 538 579 583 605 618 737 768 775 788 798 810 817 836 860 871 890 900 911 930 959 968 987 989 995 999 1035 1043 1105 1124 1151 1156 1199 1214 1248 1277 1294 1295 1314 1340 1343 1385 1400 1411 1421 1425 1425 1451 1457 2874 2892 2907 2924 2931 2936 2954 2989 3016 3023 3024 3037 3081 3100 3113", "to_the_nearest_spectators_Å": ["H12–H(l) 1.95", "H5–H(l) 2.13", "H4–H(l) 2.16"], "structure_Å": "Rh1 0.00 0.00 1.78; C2 2.18 3.30 2.74; H3 2.93 3.42 3.55; H4 1.20 3.58 3.16; H5 2.44 4.02 1.94; C6 2.15 1.88 2.26; C7 1.51 0.84 3.07; H8 1.07 1.07 4.04; C9 2.02 -0.44 2.68; H10 1.96 -1.34 3.28; C11 3.02 -0.25 1.63; H12 3.90 -0.89 1.59; C13 3.11 1.21 1.42; H14 4.01 1.69 1.00; C15 -1.72 -1.17 2.28; H16 -1.96 -2.03 1.65; C17 -2.14 0.15 1.91; H18 -2.74 0.32 1.01; C19 -1.62 1.21 2.70; H20 -1.74 2.22 2.31; C21 -1.55 1.06 4.21; H22 -2.55 1.28 4.62; H23 -0.88 1.84 4.63; C24 -1.09 -0.35 4.62; H25 -1.83 -0.82 5.28; H26 -0.15 -0.30 5.21; C27 -0.87 -1.24 3.42; H28 -0.39 -2.20 3.62; Rh(s) -0.51 -0.10 -0.81; Rh(s) 1.40 1.68 0.13; Rh(s) 1.90 -0.97 -0.01; H(l) 5.63 0.00 1.66; H(l) 4.54 3.71 1.81; H(l) -0.40 4.83 2.43"}, "doubts": ["Some of these results are doubtful; see the notes after them."], "notes_on_the_results": {"doubts": ["In rev-vdW-DF2 1 of 5 starts of Rh(MeCp)(chd)* didn't stay as they were. The lowest of those became Rh(chd)* + (MeCp)*, 0.47 eV below the given state, which may be short-lived.", "Rh(MeCp)(chd)* on the clean face has a ring that lies on the slab, and holds its Rh by only one carbon, so it's well on the way to splitting."]}, "run_times": ["a search for a fragment's layers with the learned potential PET-MAD (250 atoms): 10,582 s on 16 vCPUs (AMD EPYC).", "anneals by molecular dynamics, and relaxations with a learned potential, and not DFT (159 atoms): 96 s on one shared H100.", "relaxations with a learned potential, and not DFT, 2 runs (159 to 187 atoms): 2 to 6 s each on one shared H100.", "rev-vdW-DF2 relaxation of a slab in our DFT code, 9 runs (159 to 187 atoms): 344 to 3,114 s each on 16 vCPUs (AMD EPYC, AMD EPYC 9755, Intel Xeon).", "rev-vdW-DF2 single point on a slab in our DFT code, with a search for lower electronic states, 5 runs (159 to 187 atoms): 89 to 1,970 s each on 16 vCPUs (AMD EPYC, Intel Xeon).", "a search for a fragment's poses with the learned potential PET-MAD (148 atoms): 2,821 s on 16 vCPUs (AMD EPYC).", "a search for a fragment's poses among spectators with the learned potential PET-MAD (187 atoms): 3,893 s on 16 vCPUs (Intel Xeon).", "a search for spectators' places around a held fragment with the learned potential PET-MAD (187 atoms): 213 s on 16 vCPUs (AMD EPYC).", "r²SCAN+rVV10 single point on a slab in our DFT code, with a search for lower electronic states, 4 runs (159 to 187 atoms): 297 to 994 s each on 16 vCPUs (AMD EPYC, Intel Xeon).", "optB88-vdW single point on a slab in our DFT code, with a search for lower electronic states, 4 runs (159 to 187 atoms): 104 to 305 s each on 16 vCPUs (AMD EPYC, Intel Xeon).", "RPBE single point on a slab in our DFT code, with a search for lower electronic states, 4 runs (159 to 187 atoms): 96 to 136 s each on 16 vCPUs (AMD EPYC, Intel Xeon).", "rev-vdW-DF2 force constants of an adsorbate by finite differences in our DFT code, 5 runs (187 atoms): 1,823 to 4,757 s each on 16 vCPUs (AMD EPYC, Intel Xeon).", "rev-vdW-DF2 relaxation with a molecule's height held in our DFT code, with the learned potential PET-MAD choosing the steps, 2 runs (187 atoms): 672 to 987 s each on 16 vCPUs (AMD EPYC).", "a run of our DFT code that needed more memory (159 atoms): 999 s on 16 vCPUs (AMD EPYC).", "rev-vdW-DF2 single point on a slab in our DFT code, with a search for lower electronic states (159 atoms): 1,221 s on 32 vCPUs (Intel Xeon)."]}